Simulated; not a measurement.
{"formula": "LaRh3BP", "space_group": "Cmcm", "property": "plasma frequency and Fermi velocity", "method": {"name": "r²SCAN", "program": "The DFT code and BoltzTraP2 26.3.1", "known_error": "In our tests on 28 metals, its plasma frequencies missed the measured ones by 13% in the median and were mostly too high, most of all in the magnets Fe and FeSn, at 1.7 and 2.6 times the measured."}, "notes": ["BoltzTraP2 interpolated the bands from 475 irreducible k-points. The sums over the Fermi surface are at 300 K, without spin–orbit coupling. The plasma frequency is Drude's, unscreened. All electrons are taken to have one mean free path λ, which isn't calculated. Correlations that make electrons heavier are left out."], "structure": {"cell": {"a": 5.68, "b": 12.035, "c": 5.729}, "sites": [["La", "4c", 0, 0.241, 0.25], ["Rh", "4c", 0, 0.7025, 0.25], ["Rh", "8e", 0.2476, 0, 0], ["B", "4c", 0, 0.5309, 0.25], ["P", "4c", 0, 0.8915, 0.25]], "relaxed_in": "r²SCAN", "starting_structure": "a calculated one from the Alexandria database"}, "values": {"plasma_frequency_eV": 2.27, "rms_fermi_velocity_1e5_m_per_s": 3.19, "resistivity_times_mean_free_path_1e-16_ohm_m2": 31.8, "lowest_plasma_frequency_eV": 2.08, "highest_plasma_frequency_eV": 2.41, "resistivity_times_mean_free_path_along_best_axis_1e-16_ohm_m2": 27.0, "resistivity_times_mean_free_path_along_worst_axis_1e-16_ohm_m2": 40.0}, "ground_state": {"method": "r²SCAN", "program": "dft", "energy_above_hull_meV_per_atom": 79, "magnetic_order": "none"}, "notes_on_the_results": {"notes": ["The plasma frequency is 2.41 eV along a, 2.30 along c and 2.08 along b, with a root mean square of 2.27. On their own k-mesh, these sums have 0.32 states per eV and atom at the Fermi level.", "The resistivity times λ is 27.0 × 10⁻¹⁶ Ω m² along a, 31.1 along c and 40.0 along b, with a harmonic mean of 31.8."]}, "run_times": {"this_property": ["r²SCAN single point with band energies, 5 runs (12 atoms, 300 k-points): from 13 s (bands at 320 k-points) to 40 s (bands at 207 k-points) on 16 vCPUs, summing to 2.1 min.", "BoltzTraP2, band interpolation and Boltzmann transport, 3 runs (12 atoms, 5 bands): from 3 s (80 irreducible k-points) to 4 s (475 irreducible k-points) on 4 vCPUs (AMD EPYC), summing to 10 s.", "Together these used 34 vCPU-minutes."]}}